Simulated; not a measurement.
{"formula": "Sc4MnGa3", "space_group": "R-3m", "property": "electric field gradients and quadrupole couplings", "method": {"name": "r²SCAN", "program": "dft", "known_error": "In our tests on 74 crystals, none a known magnet or with a U, 83 quadrupole couplings lay typically 10% from the measured ones, but small ones can be far off, and in four salts with nearly degenerate d orbitals Fe's Mössbauer splittings were mostly 1.6 to 3 times too large."}, "notes": ["The gradients are for atoms at rest. Vzz is the tensor's principal value of largest size. A coupling is the size of eQVzz/h, for the isotope's tabulated quadrupole moment Q (Stone, IAEA, INDC(NDS)-0833, 2021). A site's number counts its element's sites in the structure's order.", "The gradients are those of the magnetic state, whose order, uneven filling of the orbitals or slight distortion can give a site a gradient or an asymmetry that the structure's symmetry forbids. Where it makes a site's atoms differ, the largest is given. An NQR line leaves out the hyperfine field of that order, which would split it.", "The remaining notes are on the crystal's structure and ground state.", "r²SCAN can give a metal moments that are too large, or that the real one lacks, and can choose the wrong order."], "caution": "Some of these results are doubtful; see the notes after them.", "structure": {"cell": {"a": 4.728, "c": 23.409}, "sites": [["Sc", "6c", 0, 0, 0.1273], ["Sc", "6c", 0, 0, 0.3775], ["Mn", "3a", 0, 0, 0], ["Ga", "3b", 0, 0, 0.5], ["Ga", "6c", 0, 0, 0.2565]], "relaxed_in": "r²SCAN", "starting_structure": "a calculated one from the Alexandria database"}, "values": {"sites": {"Sc1": {"Vzz_1e21_V_per_m2": -0.71, "asymmetry": 0.0, "isotope": "45Sc", "quadrupole_coupling_size_MHz": 3.79, "highest_NQR_line_MHz": 0.812}, "Sc2": {"Vzz_1e21_V_per_m2": -0.12, "asymmetry": 0.0, "isotope": "45Sc", "quadrupole_coupling_size_MHz": 0.615, "highest_NQR_line_MHz": 0.132}, "Mn": {"Vzz_1e21_V_per_m2": -2.47, "asymmetry": 0.0, "isotope": "55Mn", "quadrupole_coupling_size_MHz": 19.7, "highest_NQR_line_MHz": 5.92}, "Ga1": {"Vzz_1e21_V_per_m2": -0.15, "asymmetry": 0.0, "Vzz_axis": "along c (towards a neighbouring Sc)", "isotope": "69Ga", "quadrupole_coupling_size_MHz": 0.608, "highest_NQR_line_MHz": 0.304}, "Ga2": {"Vzz_1e21_V_per_m2": 1.27, "asymmetry": 0.0, "Vzz_axis": "along c (towards a neighbouring Sc)", "isotope": "69Ga", "quadrupole_coupling_size_MHz": 5.24, "highest_NQR_line_MHz": 2.62}}}, "ground_state": {"method": "r²SCAN", "program": "dft", "energy_above_hull_meV_per_atom": 78, "magnetic_order": "ferromagnetic"}, "notes_on_the_results": {"notes": ["By Löwdin's projections, Ga1's p orbital along the axis of Vzz holds 0.87 electrons, and the two across it 0.87 each on average; Ga2's p orbital along the axis of Vzz holds 0.90 electrons, and the two across it 0.95 each on average. These counts move charge from anions to cations, so they compare only between sites with like neighbours, and to about 0.03 electron. In our tests an imbalance of under 0.2 electron followed the gradient poorly.", "At Sc1, Sc2 and Mn, a coarser mesh of k-points may change the gradient by up to a quarter, or by 0.04 × 10²¹ V/m² where it is small."]}, "run_times": {"this_property": ["r²SCAN single point with electric field gradients, 2 runs (8 atoms, spin-polarised): 29 s (1,372 k-points) and 51 s (2,916 k-points) on 16 vCPUs (AMD EPYC).", "r²SCAN single point (8 atoms, 784 k-points, spin-polarised): 24 s on 16 vCPUs (AMD EPYC).", "Together these used 28 vCPU-minutes."]}}